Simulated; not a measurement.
{"formula": "AgCN", "space_group": "R3m", "property": "electronic permittivity and Born charges", "method": {"name": "HSE06 perturbation theory, with the ions held, on the structure from r²SCAN+rVV10", "program": "dft", "known_error": "In our tests of HSE06 on 19 crystals without moments, the electronic permittivity was typically 2% from the measured one, and at worst 35% too low."}, "notes": ["The indices and the reflectance, at normal incidence, hold well below the gap and above the vibrations, and the polarisability is by Clausius and Mossotti's relation. A single permittivity is a mean over directions, and the single index and the reflectance follow from the mean electronic permittivity. The principal indices are listed lowest first, and the birefringence is their spread.", "Tensors have x along a and y in the plane of a and b, and a Born tensor is that of the atom at its site's listed position, with a row for each direction of the field.", "The structure's stability wasn't tested in HSE06.", "The remaining notes are on the crystal's structure and ground state.", "The gap in r²SCAN+rVV10 is typically 20 to 30% too narrow, by our tests."], "caution": "The crystal's structure or ground state is in some doubt; see the notes after the results.", "values": {"electronic_permittivity": 3.35, "refractive_index": 1.83, "principal_refractive_indices": [1.715, 1.715, 2.044], "birefringence": 0.329, "reflectance_below_the_gap": 0.086, "electronic_polarisability_Å3_per_formula_unit": 5.27, "electronic_permittivity_tensor": [[2.94, 0, 0], [0, 2.94, 0], [0, 0, 4.18]], "born_charges_e": [{"site": "Ag", "mean": 0.82, "tensor": [[1.01, 0, 0], [0, 1.01, 0], [0, 0, 0.44]]}, {"site": "C", "mean": 0.05, "tensor": [[-0.4, 0, 0], [0, -0.4, 0], [0, 0, 0.94]]}, {"site": "N", "mean": -0.87, "tensor": [[-0.62, 0, 0], [0, -0.62, 0], [0, 0, -1.38]]}]}, "measured": ["Measured: refractive index 1.94 (at 589 nm, along c, 298 K).", "Measured: refractive index 1.685 (at 589 nm, in the basal plane, 298 K).", "Measured: refractive index 1.685 (trigonal, at 589 nm, in the basal plane)."], "structure": {"cell": {"a": 5.757, "c": 5.248}, "sites": [["Ag", "3a", 0, 0, 0], ["C", "3a", 0, 0, 0.3851], ["N", "3a", 0, 0, 0.6063]], "relaxed_in": "r²SCAN+rVV10", "starting_structure": "a calculated one from the Materials Project"}, "ground_state": {"method": "r²SCAN+rVV10", "program": "dft", "energy_above_hull_meV_per_atom": 507, "magnetic_order": "none"}, "notes_on_the_results": {"notes": ["The remaining notes are on the crystal's structure and ground state.", "In a separate calculation of its elastic constants at 0 K, a strain lowered the structure's energy, so it came out mechanically unstable. These values are for it undistorted."]}, "run_times": {"this_property": ["HSE06 single point (3 atoms, 54 k-points): 4 s on 16 vCPUs (AMD EPYC).", "HSE06 DFPT permittivity and Born charges with their ground state (3 atoms, 54 k-points, further k-points of its own for the field's response): 17 s on 16 vCPUs (Intel Xeon).", "Together these used 5.6 vCPU-minutes."]}}